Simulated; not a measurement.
{"material": "amorphous SiO₂/largely crystalline HfO₂ with an oxide layer of 75% Al and 25% Pb", "family": "dipole layers between amorphous silica and largely crystalline hafnia", "design": {"dopant": "Pb", "codopant": "Al", "share": 75}, "added_cations_1e14_per_cm2": {"Al": 5.44, "Pb": 1.81}, "method": "Learned potentials made this structure. NEP89 quenched the two films, and PET-MAD relaxed them, and then, with every mass set to 25 u, melted the middle of the stack at 5000 K, held it at 3200 K for 4.5 ps, cooled it to 1400 K in 9 ps and then to 100 K, and relaxed it. r²SCAN at 500 eV (PAW, Γ point, dipole correction) then relaxed it for up to 12 steps, towards 0.12 eV/Å. Atoms tagged 0 stayed where the potentials put them, and those tagged 2 moved as one body. The undoped stacks' and crystalline oxides' values were calculated beforehand in the DFT code, with the same PAW files. A threshold shift is the vacuum step of a blank, which is the same stack with a layer of HfO₂, less this stack's.", "check_against_measurements": "This method missed its check: for six elements, differences between mean shifts were 0.32 V off, where 0.25 was allowed and predicting no change gives 0.44. That supports a large change's direction, and not its size. The other quantities are unchecked. Measured with Al alone, in other stacks: +40 mV for each 10¹⁴/cm² (Suarez-Segovia et al., IEEE Electron Device Letters), and +0.12 V for 0.56 nm of its oxide (Zheng et al., IEEE Transactions on Electron Devices, 2022). No measured shift was compared for Pb.", "limits": "There is no silicon channel, gate metal or fixed charge, and the layer was put at the interface by hand. The potentials have no explicit long-range electrostatics. PET-MAD's energies favour large dipoles more than r²SCAN's do, so it probably exaggerates differences between layers. The slab's free faces can set its gap. The melt's height is fixed by an assumed volume for each oxide, which the added thickness mostly repeats.", "note": "This is one small glass. Its step scatters from glass to glass by 0.6 to 1.2 V, depending on the layer, so only the mean of many is a prediction. A state's shares are as the DFT code divides it among the atoms, and another division would give other shares.", "zero_of_the_shifts": "The blank only adds HfO₂ to HfO₂, which should shift nothing, yet its vacuum step lies 0.26 ± 0.05 V from that of the stack with no layer, for an unknown cause. So the zero of these shifts is unsure by about that much, and those from the blank were mostly more negative than the measured ones. This layer's mean shift is negative from the blank and positive from the stack with no layer, so the calculation doesn't show which way it moves a threshold.", "threshold_shift_of_all_cells_V": {"mean": -0.208, "standard_error": 0.081, "cells": 128, "mean_from_the_stack_with_no_layer": 0.057}, "r2SCAN": {"vacuum_step_hafnia_less_silica_eV": -0.833, "slab_gap_eV": 4.125, "highest_filled_state_shares": {"O": 0.78, "Si": 0.01, "Hf": 0.05, "Al": 0.0, "Pb": 0.17}, "lowest_empty_state_shares": {"O": 0.42, "Si": 0.0, "Hf": 0.56, "Al": 0.01, "Pb": 0.0}, "threshold_shift_V": -0.751, "largest_force_left_eV_per_angstrom": 0.089, "dopants": {"Al": {"effective_coordination_number": 3.9, "oxygen_bond_angstrom": 1.775, "share_of_its_oxygens_on_Si": 0.45, "share_of_its_oxygens_on_Hf": 0.59}, "Pb": {"effective_coordination_number": 4.37, "oxygen_bond_angstrom": 2.454, "share_of_its_oxygens_on_Si": 0.3, "share_of_its_oxygens_on_Hf": 0.8}}, "Si_O_Si_bridges": 40, "oxygens_on_one_Si": 15, "O_O_bonds": 0}, "structure_from_the_learned_potentials": {"cell_angstrom": [10.5, 10.5, 29.0], "elements": "O O Si O O O O Si O O O Si O O O Si O Si Si O O O O O O O Si O Si Si O O O Si O O Si O Si O Si O O O O Si O O Si O Si O O O O Si O O Si O O Si Si O O Si Si O Si Si O O O Hf O Hf O Hf Hf Hf Hf Hf O O O O O Hf O O O O O O O Hf O Hf O Hf O Hf O O Hf O Hf O Hf O O O Hf O O O O Hf O O O O O Hf O Hf Hf O O O Hf O Hf O O O O Hf O Hf O O O O O O O Al Al O O Al O Al Al O O O O Al Pb O Pb", "tags": "0111011001111001111101001101100101010000011001100000110001111011000011011112221212222212111212112221222111221211112221221212112112111111222221211111111111111111111", "positions_angstrom": [[8.967, 6.445, 8.399], [9.603, 10.376, 13.09], [1.176, 4.976, 15.962], [4.954, 6.665, 10.066], [9.405, 0.626, 8.285], [0.428, 5.59, 12.736], [9.344, 4.876, 10.619], [9.169, 3.607, 6.53], [5.308, 5.463, 5.571], [7.668, 5.446, 15.302], [8.531, 6.444, 12.593], [7.498, 7.386, 11.852], [3.576, 7.847, 11.952], [7.286, 8.563, 8.162], [1.901, 3.538, 7.812], [1.276, 1.965, 11.128], [8.431, 0.486, 10.756], [1.997, 4.325, 9.197], [9.63, 0.054, 9.758], [2.922, 9.494, 9.983], [4.008, 9.13, 7.651], [3.585, 4.692, 9.343], [6.119, 5.39, 8.004], [0.86, 5.498, 9.072], [7.637, 8.933, 12.084], [7.032, 0.67, 13.0], [3.455, 10.267, 8.647], [8.773, 4.013, 13.268], [3.174, 9.368, 11.587], [6.698, 5.622, 6.452], [3.082, 10.198, 5.49], [0.458, 0.77, 10.356], [2.336, 0.606, 7.823], [8.258, 10.397, 12.259], [7.866, 4.524, 6.105], [0.788, 2.27, 12.606], [9.377, 0.523, 6.658], [7.292, 7.122, 6.096], [1.704, 3.716, 6.209], [3.676, 7.601, 5.356], [1.979, 0.696, 6.228], [2.025, 9.864, 12.537], [5.987, 7.06, 12.497], [3.804, 6.419, 7.536], [4.608, 0.813, 9.17], [5.487, 0.229, 13.272], [5.184, 2.526, 11.351], [8.884, 2.026, 6.206], [8.414, 7.812, 9.073], [9.402, 3.874, 8.115], [4.685, 5.792, 8.727], [0.396, 0.261, 6.08], [1.365, 3.368, 10.321], [9.464, 7.446, 17.976], [2.661, 4.949, 5.646], [9.754, 5.168, 9.02], [0.123, 4.007, 5.848], [2.904, 3.061, 14.258], [7.655, 4.028, 14.503], [4.088, 5.21, 12.219], [7.563, 7.169, 10.284], [7.172, 8.71, 6.528], [9.466, 5.139, 12.249], [4.765, 1.464, 13.912], [8.358, 9.813, 6.16], [4.127, 9.036, 6.035], [3.829, 6.07, 5.953], [2.122, 2.226, 5.652], [4.571, 6.599, 11.654], [4.392, 1.33, 10.714], [5.762, 9.239, 5.862], [9.548, 8.893, 9.581], [10.392, 5.934, 15.524], [8.708, 7.011, 15.832], [0.875, 0.751, 14.879], [3.874, 9.4, 22.109], [0.373, 5.519, 23.589], [2.121, 1.563, 23.213], [5.688, 5.522, 19.516], [7.37, 4.156, 22.119], [7.455, 3.101, 17.858], [2.122, 6.816, 23.217], [9.112, 5.566, 21.638], [7.374, 7.964, 23.644], [9.11, 0.315, 21.626], [0.372, 7.961, 23.64], [3.761, 9.457, 20.012], [0.372, 4.153, 22.115], [8.744, 9.932, 17.807], [2.136, 2.253, 17.973], [7.422, 9.76, 20.055], [5.625, 8.285, 21.829], [5.864, 1.834, 17.671], [2.121, 5.565, 21.634], [7.322, 6.914, 19.673], [3.801, 8.648, 18.273], [7.37, 2.711, 23.642], [7.372, 9.402, 22.11], [9.118, 3.039, 21.826], [9.038, 5.77, 19.512], [9.121, 8.286, 21.826], [0.371, 9.401, 22.111], [7.366, 0.269, 23.584], [0.466, 4.302, 19.905], [7.455, 8.558, 18.424], [0.271, 6.772, 20.033], [9.118, 1.565, 23.212], [5.62, 3.039, 21.828], [2.276, 0.768, 19.425], [5.623, 5.568, 21.636], [1.472, 4.965, 17.584], [7.692, 8.175, 14.666], [0.366, 3.117, 18.161], [4.019, 1.587, 19.778], [3.873, 0.266, 23.582], [2.124, 3.036, 21.823], [0.372, 2.709, 23.635], [9.174, 0.585, 19.443], [5.619, 0.316, 21.624], [3.872, 7.96, 23.64], [7.51, 1.79, 19.557], [2.122, 8.286, 21.825], [7.345, 4.358, 19.924], [5.624, 6.815, 23.222], [4.782, 6.811, 18.175], [4.484, 3.406, 13.103], [5.62, 1.562, 23.212], [5.675, 9.558, 18.096], [3.81, 4.812, 19.922], [0.364, 0.268, 23.582], [5.753, 0.728, 19.424], [0.385, 1.675, 19.68], [1.977, 5.668, 19.492], [9.281, 1.914, 17.707], [6.155, 3.921, 13.925], [9.12, 4.489, 17.988], [7.369, 5.519, 23.6], [9.121, 6.816, 23.222], [3.869, 2.708, 23.642], [3.872, 4.152, 22.116], [2.119, 0.313, 21.63], [2.216, 5.716, 14.994], [3.872, 5.518, 23.591], [2.064, 7.532, 18.497], [2.837, 1.517, 11.038], [0.333, 9.602, 19.784], [5.048, 6.815, 15.275], [0.699, 9.889, 13.701], [0.955, 6.59, 14.078], [4.637, 10.402, 11.727], [5.23, 9.379, 14.05], [0.397, 8.097, 18.89], [6.058, 4.668, 17.628], [5.716, 6.153, 16.684], [5.994, 7.854, 14.304], [7.099, 7.193, 17.028], [7.87, 2.921, 15.699], [0.701, 3.415, 15.736], [2.734, 10.203, 17.694], [1.289, 2.392, 14.294], [3.783, 1.579, 16.36], [0.531, 8.249, 14.295], [8.968, 0.741, 15.636]]}, "structure_after_r2SCAN": {"cell_angstrom": [10.5, 10.5, 29.0], "elements": "O O Si O O O O Si O O O Si O O O Si O Si Si O O O O O O O Si O Si Si O O O Si O O Si O Si O Si O O O O Si O O Si O Si O O O O Si O O Si O O Si Si O O Si Si O Si Si O O O Hf O Hf O Hf Hf Hf Hf Hf O O O O O Hf O O O O O O O Hf O Hf O Hf O Hf O O Hf O Hf O Hf O O O Hf O O O O Hf O O O O O Hf O Hf Hf O O O Hf O Hf O O O O Hf O Hf O O O O O O O Al Al O O Al O Al Al O O O O Al Pb O Pb", "tags": "0111011001111001111101001101100101010000011001100000110001111011000011011112221212222212111212112221222111221211112221221212112112111111222221211111111111111111111", "positions_angstrom": [[8.967, 6.445, 8.399], [9.644, 10.251, 12.967], [1.337, 4.952, 15.756], [4.979, 6.71, 10.023], [9.405, 0.626, 8.285], [0.55, 5.647, 12.522], [9.328, 4.862, 10.579], [9.169, 3.607, 6.53], [5.308, 5.463, 5.571], [7.744, 5.584, 15.154], [8.709, 6.583, 12.526], [7.571, 7.447, 11.821], [3.666, 7.851, 11.955], [7.286, 8.563, 8.162], [1.901, 3.538, 7.812], [1.298, 1.94, 11.098], [8.507, 0.603, 10.73], [1.998, 4.328, 9.195], [9.668, 0.062, 9.745], [2.941, 9.489, 9.99], [4.008, 9.13, 7.651], [3.585, 4.702, 9.347], [6.119, 5.39, 8.004], [0.86, 5.498, 9.072], [7.571, 9.024, 11.831], [7.1, 0.686, 12.97], [3.455, 10.267, 8.647], [8.848, 4.116, 13.171], [3.226, 9.354, 11.585], [6.698, 5.622, 6.452], [3.082, 10.198, 5.49], [0.542, 0.719, 10.304], [2.336, 0.606, 7.823], [8.286, 10.414, 12.178], [7.866, 4.524, 6.105], [0.749, 2.214, 12.56], [9.377, 0.523, 6.658], [7.292, 7.122, 6.096], [1.704, 3.716, 6.209], [3.676, 7.601, 5.356], [1.979, 0.696, 6.228], [2.059, 9.756, 12.563], [6.077, 7.065, 12.457], [3.804, 6.419, 7.536], [4.608, 0.813, 9.17], [5.552, 0.246, 13.227], [5.245, 2.529, 11.276], [8.884, 2.026, 6.206], [8.414, 7.812, 9.073], [9.402, 3.874, 8.115], [4.685, 5.792, 8.727], [0.396, 0.261, 6.08], [1.385, 3.346, 10.304], [9.815, 7.462, 17.672], [2.661, 4.949, 5.646], [9.754, 5.168, 9.02], [0.123, 4.007, 5.848], [2.949, 3.077, 14.034], [7.763, 4.12, 14.42], [4.192, 5.224, 12.149], [7.59, 7.114, 10.27], [7.172, 8.71, 6.528], [9.548, 5.208, 12.158], [4.844, 1.499, 13.831], [8.358, 9.813, 6.16], [4.127, 9.036, 6.035], [3.829, 6.07, 5.953], [2.122, 2.226, 5.652], [4.665, 6.623, 11.617], [4.411, 1.33, 10.702], [5.762, 9.239, 5.862], [9.541, 8.901, 9.591], [10.485, 5.792, 15.272], [9.011, 7.187, 15.482], [0.902, 0.695, 14.794], [4.201, 9.391, 21.851], [0.7, 5.51, 23.331], [2.448, 1.555, 22.954], [6.007, 5.578, 19.27], [7.697, 4.147, 21.861], [7.768, 3.157, 17.763], [2.45, 6.807, 22.959], [9.44, 5.558, 21.379], [7.702, 7.955, 23.386], [9.437, 0.307, 21.368], [0.699, 7.953, 23.382], [4.085, 9.419, 19.738], [0.699, 4.144, 21.856], [9.056, 9.937, 17.56], [2.441, 2.305, 17.813], [7.742, 9.775, 19.817], [5.952, 8.277, 21.57], [6.193, 1.878, 17.507], [2.448, 5.556, 21.376], [7.693, 6.93, 19.415], [4.146, 8.675, 17.967], [7.697, 2.702, 23.383], [7.699, 9.393, 21.851], [9.446, 3.031, 21.567], [9.395, 5.807, 19.264], [9.448, 8.277, 21.567], [0.698, 9.392, 21.852], [7.694, 0.26, 23.325], [0.795, 4.334, 19.672], [7.753, 8.582, 18.193], [0.614, 6.815, 19.769], [9.445, 1.557, 22.953], [5.947, 3.031, 21.57], [2.574, 0.76, 19.194], [5.95, 5.559, 21.377], [1.719, 4.99, 17.348], [7.8, 8.248, 14.36], [0.649, 3.12, 17.956], [4.321, 1.565, 19.553], [4.201, 0.257, 23.324], [2.451, 3.028, 21.564], [0.699, 2.7, 23.376], [9.485, 0.587, 19.212], [5.946, 0.308, 21.366], [4.2, 7.952, 23.381], [7.829, 1.799, 19.405], [2.449, 8.278, 21.567], [7.667, 4.373, 19.671], [5.951, 6.806, 22.964], [5.233, 6.914, 17.991], [4.588, 3.433, 13.013], [5.947, 1.553, 22.954], [6.006, 9.626, 17.841], [4.134, 4.84, 19.652], [0.691, 0.26, 23.324], [6.071, 0.731, 19.213], [0.676, 1.684, 19.47], [2.306, 5.687, 19.235], [9.546, 1.926, 17.511], [6.248, 3.94, 13.896], [9.447, 4.498, 17.778], [7.696, 5.51, 23.341], [9.448, 6.808, 22.963], [4.196, 2.7, 23.383], [4.199, 4.144, 21.858], [2.446, 0.305, 21.371], [2.341, 5.754, 14.788], [4.199, 5.51, 23.333], [2.42, 7.539, 18.221], [2.869, 1.506, 11.085], [0.678, 9.607, 19.5], [5.19, 6.866, 15.216], [0.696, 9.826, 13.665], [1.044, 6.565, 13.915], [4.67, 10.405, 11.709], [5.281, 9.414, 14.02], [0.744, 8.106, 18.59], [6.39, 4.709, 17.419], [6.193, 6.14, 16.386], [6.083, 7.906, 14.216], [7.432, 7.355, 16.708], [8.097, 3.04, 15.589], [0.89, 3.373, 15.616], [3.087, 10.268, 17.425], [1.391, 2.314, 14.198], [4.125, 1.751, 16.307], [0.395, 8.168, 14.307], [9.015, 0.806, 15.505]]}, "run_times": ["melt and quench of 2 cells with the learned potential PET-MAD, 64 runs (163 atoms): 2,264 to 5,360 s each on 4 vCPUs (AMD EPYC, Intel Xeon).", "r²SCAN relaxation, 128 runs (163 atoms): 98 to 851 s each on 16 vCPUs (AMD EPYC, Intel Xeon).", "HSE06 single point, 4 runs (163 atoms): 408 to 839 s each on 16 vCPUs (AMD EPYC, Intel Xeon)."]}